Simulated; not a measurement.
{"formula": "La2HfCo9", "space_group": "R-3m", "property": "electric field gradients and quadrupole couplings", "method": {"name": "r²SCAN", "program": "dft", "known_error": "In our tests on 74 crystals, none a known magnet or with a U, 83 quadrupole couplings lay typically 10% from the measured ones, but small ones can be far off, and in four salts with nearly degenerate d orbitals Fe's Mössbauer splittings were mostly 1.6 to 3 times too large."}, "notes": ["The gradients are for atoms at rest. Vzz is the tensor's principal value of largest size. A coupling is the size of eQVzz/h, for the isotope's tabulated quadrupole moment Q (Stone, IAEA, INDC(NDS)-0833, 2021). A site's number counts its element's sites in the structure's order.", "Spin–orbit coupling is left out, which can move the gradients at and beside Hf. In our tests it moved some heavy elements' by next to nothing, and Bi's in Bi₂Se₃ by over half.", "The gradients are those of the magnetic state, whose order, uneven filling of the orbitals or slight distortion can give a site a gradient or an asymmetry that the structure's symmetry forbids. Where it makes a site's atoms differ, the largest is given. An NQR line leaves out the hyperfine field of that order, which would split it.", "The remaining notes are on the crystal's structure and ground state.", "r²SCAN puts the magnetic metals Cr, Fe and Co too low in energy beside many of their compounds, so one that has been made can seem unstable, most of all where that element is among its competing phases.", "r²SCAN can give a metal moments that are too large, or that the real one lacks, and can choose the wrong order."], "caution": "Some of these results are doubtful; see the notes after them.", "structure": {"cell": {"a": 4.834, "c": 26.263}, "sites": [["La", "6c", 0, 0, 0.1388], ["Hf", "3a", 0, 0, 0], ["Co", "3b", 0, 0, 0.5], ["Co", "6c", 0, 0, 0.329], ["Co", "18h", 0.1627, 0.8373, 0.4085]], "relaxed_in": "r²SCAN", "starting_structure": "a calculated one from the Alexandria database"}, "values": {"sites": {"La": {"Vzz_1e21_V_per_m2": -10.8, "asymmetry": 0.0, "isotope": "139La", "quadrupole_coupling_size_MHz": 53.9, "highest_NQR_line_MHz": 11.5}, "Hf": {"Vzz_1e21_V_per_m2": 20.5, "asymmetry": 0.0, "isotope": "177Hf", "quadrupole_coupling_size_MHz": 1672, "highest_NQR_line_MHz": 358}, "Co1": {"Vzz_1e21_V_per_m2": -2.8, "asymmetry": 0.0, "Vzz_axis": "along c", "isotope": "59Co", "quadrupole_coupling_size_MHz": 28.5, "highest_NQR_line_MHz": 6.1}, "Co2": {"Vzz_1e21_V_per_m2": -6.02, "asymmetry": 0.0, "Vzz_axis": "along c", "isotope": "59Co", "quadrupole_coupling_size_MHz": 61.2, "highest_NQR_line_MHz": 13.1}, "Co3": {"Vzz_1e21_V_per_m2": 4.08, "asymmetry": 0.21, "Vzz_axis": "at right angles to c", "isotope": "59Co", "quadrupole_coupling_size_MHz": 41.4, "highest_NQR_line_MHz": 8.84}}}, "ground_state": {"method": "r²SCAN", "program": "dft", "energy_above_hull_meV_per_atom": 149, "magnetic_order": "ferromagnetic"}, "notes_on_the_results": {"notes": ["By Löwdin's projections, Co1's d orbitals hold 7.87 electrons, and dxy + dx²−y² − (dxz + dyz)/2 − dz² is +0.23, with z along the axis of Vzz; Co2's d orbitals hold 7.79 electrons, and dxy + dx²−y² − (dxz + dyz)/2 − dz² is −0.04, with z along the axis of Vzz; Co3's d orbitals hold 7.77 electrons, and dxy + dx²−y² − (dxz + dyz)/2 − dz² is −0.03, with z along the axis of Vzz. These counts move charge from anions to cations, so they compare only between sites with like neighbours, and to about 0.03 electron. A positive imbalance makes Vzz more positive, but uneven p orbitals, which aren't counted, often outweigh it.", "At La and Hf, a coarser mesh of k-points may change the gradient by up to a quarter, or by 0.04 × 10²¹ V/m² where it is small."]}, "run_times": {"this_property": ["r²SCAN single point with electric field gradients, 2 runs (12 atoms, spin-polarised): 25 s (500 k-points) and 1.8 min (1,323 k-points) on 16 vCPUs.", "r²SCAN single point (12 atoms, 500 k-points, spin-polarised): 50 s on 16 vCPUs (Intel Xeon).", "Together these used 49 vCPU-minutes."]}}